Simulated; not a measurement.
{"formula": "MgAl5", "space_group": "Amm2", "property": "orbital make-up of the electronic states", "method": {"name": "r²SCAN, with Löwdin's projections of the states", "program": "our DFT code", "known_error": "In our tests on 61 crystals, our DFT code and VASP agreed within 0.05 eV on a centre and 1 point on a share nine times in ten, but another choice of orbitals often changes a share by 10 to 60% of itself, and typically moves a centre by 0.1 eV, or by 0.3 for an early metal's d and 0.7 for a metal's p."}, "notes": ["Our DFT code projects the states on free atoms' orbitals, made orthogonal by Löwdin's method, and our own script averages over energy, so counts and shares are approximate.", "A shell's centre is the mean energy of the middle 80% of its filled states, over all its element's atoms, and its marks are the means around their 10% and 90% points. Its count includes its share of the bonds, so a formally empty shell has one too.", "Energies are from the Fermi level, and states are counted down to −17 eV. A shell may have gaps between its marks, so its centre is a mean and needn't be a level. Weight in a distant band can pull a mark far out, and the centre too.", "Densities of states are of both spins, and are converged to about 5%, except beside narrow peaks and in dips. Those at the Fermi level are averaged over about 0.1 eV, so beside a steep edge they take in its tail.", "The rest of the states lies in shells that aren't named, such as most elements' outer s, or in no orbital, as between the atoms. Most metals' empty p shells aren't projected on, so their neighbours' counts and shares take in part of that weight."], "caution": "The crystal's structure or ground state is in some doubt; see the notes after the results.", "values": {"filled_shells": {"Al 3p": {"electrons_per_atom": 2.2, "centre_eV": -4.19, "lower_mark_eV": -8.5, "upper_mark_eV": -0.8}}, "states_at_the_fermi_level_per_eV_per_atom": 0.37, "mean_states_per_eV_per_atom_in_ranges_from_the_fermi_level": {"−1.5 to 0 eV": 0.37, "−0.3 to 0 eV": 0.37, "0 to 0.3 eV": 0.38, "0 to 1.5 eV": 0.4}, "shares_at_the_fermi_level_percent": {"Al 3p": 62, "the rest": 38}, "states_at_the_fermi_level_per_eV_per_atom_of_its_element": {"Al 3p": 0.28}}, "structure": {"cell": {"a": 4.737, "b": 2.863, "c": 14.944}, "sites": [["Mg", "2a", 0, 0, 0], ["Al", "2a", 0, 0, 0.3299], ["Al", "2a", 0, 0, 0.6706], ["Al", "2b", 0.5, 0, 0.1135], ["Al", "2b", 0.5, 0, 0.4396], ["Al", "2b", 0.5, 0, 0.7776]], "relaxed_in": "r²SCAN", "starting_structure": "a calculated one from the Alexandria database"}, "ground_state": {"method": "r²SCAN", "program": "our DFT code", "energy_above_hull_meV_per_atom": 57, "magnetic_order": "none"}, "notes_on_the_results": {"notes": ["Within 1.5 eV of the Fermi level the density of states, per eV and atom and averaged over about 0.1 eV, is highest (0.43) at the upper end of that range. Within 1.5 eV of the Fermi level it is lowest (0.36) at −1.25 eV.", "The remaining notes are on the crystal's structure and ground state.", "Only estimates put some other structures of this formula higher, so one may still be lower. They rest on stored DFT results in our DFT code's r²SCAN+rVV10, shifted by a fit to the scale of our DFT code's r²SCAN. Only the shift depends on structures that a learned potential relaxed."]}, "run_times": {"this_property": ["Our DFT code, r²SCAN single point with density of states (6 atoms, 1,352 k-points, 7,406-point k-mesh for the density of states): 23 s on 16 vCPUs (AMD EPYC)."]}}